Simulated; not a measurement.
{"formula": "Mg2ZnIn", "space_group": "P4/mmm", "property": "plasma frequency and Fermi velocity", "method": {"name": "r²SCAN", "program": "The DFT code and BoltzTraP2 26.3.1", "known_error": "In our tests on 28 metals, its plasma frequencies missed the measured ones by 13% in the median and were mostly too high, most of all in the magnets Fe and FeSn, at 1.7 and 2.6 times the measured."}, "notes": ["BoltzTraP2 interpolated the bands from 1518 irreducible k-points. The sums over the Fermi surface are at 300 K, without spin–orbit coupling. The plasma frequency is Drude's, unscreened. All electrons are taken to have one mean free path λ, which isn't calculated. Correlations that make electrons heavier are left out."], "values": {"plasma_frequency_eV": 9.37, "rms_fermi_velocity_1e5_m_per_s": 13.8, "resistivity_times_mean_free_path_1e-16_ohm_m2": 8.13, "lowest_plasma_frequency_eV": 9.08, "highest_plasma_frequency_eV": 9.93, "resistivity_times_mean_free_path_along_best_axis_1e-16_ohm_m2": 7.09, "resistivity_times_mean_free_path_along_worst_axis_1e-16_ohm_m2": 8.78}, "structure": {"cell": {"a": 3.167, "c": 8.028}, "sites": [["Mg", "2g", 0, 0, 0.2175], ["Zn", "1c", 0.5, 0.5, 0], ["In", "1d", 0.5, 0.5, 0.5]], "relaxed_in": "r²SCAN", "starting_structure": "a calculated one from the Alexandria database"}, "ground_state": {"method": "r²SCAN", "program": "dft", "energy_above_hull_meV_per_atom": 55, "magnetic_order": "none"}, "notes_on_the_results": {"notes": ["The plasma frequency is 9.08 eV in the ab plane and 9.93 along c, with a root mean square of 9.37. On their own k-mesh, these sums have 0.35 states per eV and atom at the Fermi level.", "The resistivity times λ is 8.78 × 10⁻¹⁶ Ω m² in the ab plane and 7.09 along c, with a harmonic mean of 8.13."]}, "run_times": {"this_property": ["r²SCAN single point with band energies, 6 runs (4 atoms, 588 k-points): from 8 s (bands at 105 k-points) to 13 s (bands at 320 k-points) on 4 vCPUs (AMD EPYC), summing to 68 s.", "r²SCAN single point with band energies (4 atoms, 588 k-points, bands at 1,518 k-points): 8 s on 16 vCPUs (AMD EPYC).", "BoltzTraP2, band interpolation and Boltzmann transport, 4 runs (4 atoms): from 8 s (3 bands, 105 irreducible k-points) to 21 s (4 bands, 1,518 irreducible k-points) on 4 vCPUs (Intel Xeon), summing to 48 s.", "Together these used 9.9 vCPU-minutes."]}}